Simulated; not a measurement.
{"formula": "TaNbMn", "space_group": "I4mm", "property": "relaxed structure and formation energy", "method": {"name": "r²SCAN", "program": "dft", "known_error": "On alloys and other crystals with few anions or none in our tests, it missed measured formation enthalpies by 0.05 eV per atom and volumes by 1.5% on average. Its competing phases and elements may have used any of our builds. Put on one zero, their energies agreed within 0.13 meV per atom in nine of ten, but about one magnetic run in fifty ended in another state."}, "notes": ["A learned potential took the relaxation's first steps, and DFT finished it. No distortion of lower symmetry was looked for, except any that an order of spins or orbitals brings, so the crystal may be unstable against one.", "The values with spin–orbit coupling rest on a further run, with no atom moved. All the others leave it out.", "The hull is built from a list of measured and predicted phases of these elements, in the same method. Most of those were relaxed by a learned potential and then loosely by DFT, which in a few left the potential's cell as it was.", "In our tests the cohesive energies of 22 transition metals missed by 0.4 eV per atom on average, and a compound carries its elements' errors in proportion.", "The states at the Fermi level are averaged over about 0.1 eV.", "The formation energy is relative to bcc Ta, bcc Nb and antiferromagnetic δ-Mn (lower in r²SCAN than its usual form).", "Our list of phases has no other structure of this formula, so none was compared."], "values": {"formation_energy_eV_per_atom": -0.005, "energy_above_hull_meV_per_atom": 83, "cohesive_energy_eV_per_atom": 5.88, "band_gap_eV": 0.0, "states_at_fermi_level_per_eV_per_atom": 0.39, "unenhanced_sommerfeld_coefficient_mJ_per_K2_per_mol_of_atoms": 0.91, "density_g_per_cm3": 11.71, "volume_Å3_per_atom": 15.54, "magnetic_order": "none", "formation_energy_with_spin_orbit_eV_per_atom": -0.011, "band_gap_with_spin_orbit_eV": 0.0, "states_at_fermi_level_with_spin_orbit_per_eV_per_atom": 0.39, "dimensions_of_bonding": 3, "is_polar": true, "nearest_neighbours_Å": {"Ta–Mn": 2.65, "Nb–Mn": 2.66}, "neighbours": {"Ta": "5 Mn (4 at 2.65 and 1 at 3.36 Å), 5 Nb (4 at 2.87 and 1 at 3.01 Å) and 4 Ta at 3.10 Å", "Nb": "4 Mn at 2.66 Å, 5 Ta (4 at 2.87 and 1 at 3.01 Å) and 4 Nb at 3.10 Å", "Mn": "5 Ta (4 at 2.65 and 1 at 3.36 Å), 4 Nb at 2.66 Å and 4 Mn at 3.10 Å [1 more Nb at 3.35 Å]"}, "lowest_mixture_of_other_formulas": [{"formula": "TaMn", "space_group": "Pm-3m", "share_of_atoms": 0.667, "formation_energy_eV_per_atom": -0.131, "structure_is_by_analogy": true}, {"formula": "Nb", "share_of_atoms": 0.333}], "energy_above_that_mixture_meV_per_atom": 83}, "structure": {"cell": {"a": 3.097, "c": 9.726}, "sites": [["Ta", "2a", 0, 0, 0], ["Nb", "2a", 0, 0, 0.31], ["Mn", "2a", 0, 0, 0.6541]], "relaxed_in": "r²SCAN", "before_relaxation": {"source": "a calculated one from the Alexandria database", "space_group": "I4mm", "cell": {"a": 3.113, "c": 9.777}, "sites": [["Ta", "2a", 0, 0, 0], ["Nb", "2a", 0, 0, 0.3109], ["Mn", "2a", 0, 0, 0.6541]]}}, "notes_on_the_results": {"notes": ["No lower state came from starting with parallel or opposed spins."]}, "run_times": {"relaxation_and_ground_state": ["The learned potential PET-OMat, first guess at the structure, which DFT may not use (3 atoms): 10 s on 4 vCPUs (Intel Xeon).", "r²SCAN single point, 13 runs: from 4 s (3 atoms, 800 k-points, light settings) to 30 s (6 atoms, 288 k-points, spin-polarised, light settings) on 4 vCPUs (Intel Xeon), summing to 3.1 min.", "r²SCAN single point, 2 runs (12 atoms, 256 k-points, spin-polarised, light settings): 8 to 21 s each on 16 vCPUs.", "r²SCAN relaxation, 3 runs (3 atoms, 800 k-points): from 7 s (5 steps) to 29 s (spin-polarised, 9 steps) on 4 vCPUs (Intel Xeon), summing to 64 s.", "r²SCAN relaxation (3 atoms, 4,608 k-points, 5 steps): 22 s on 16 vCPUs (Intel Xeon).", "r²SCAN single point (3 atoms, 576 k-points, spin-polarised, light settings): 13 s on 4 vCPUs (Intel Xeon).", "r²SCAN single point with band energies (3 atoms, 972 k-points, bands at 387 k-points): 14 s on 4 vCPUs (Intel Xeon).", "r²SCAN single point with density of states (3 atoms, 3,087 k-points): 18 s on 4 vCPUs (Intel Xeon).", "r²SCAN+SOC single point with density of states (3 atoms, 3,087 k-points): 21 s on 16 vCPUs (Intel Xeon).", "Together these used 40 vCPU-minutes."]}}